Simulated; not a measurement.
{"formula": "Sr2MnTaO6", "space_group": "C2/m", "property": "magnetic ordering temperature, exchange couplings and magnons", "method": {"name": "r²SCAN+U (U = 1.7 eV on Mn) fit to collinear orders' energies, with a classical Monte Carlo", "program": "The DFT code and UppASD 6.0.2", "known_error": "On oxides and fluorides with a U it was mostly too low, and came within a quarter of the measured ordering temperature for 7 of 9 in our first test but only 1 of 11 in a second, where it gave 0.1 to 2 times the measured one, and it was far too high for a ferromagnetic iodide."}, "notes": ["The couplings are from the energies of collinear orders, with the relaxed crystal held. 14 runs were made, in cells of up to 40 atoms. The k-meshes have 16 to 32 points.", "The Curie–Weiss temperature is much rougher than an ordering temperature, and can have the wrong sign where couplings compete.", "A coupling's neighbours are the number of such pairs that an atom of its first site has, on average.", "With the same couplings, quantum spins S would have mean-field and Curie–Weiss temperatures (S + 1)/S times as large as these classical ones.", "With a U the couplings and magnons may still be too strong. Classical spins order too low, which can hide that in the temperature.", "An element's sites are numbered as they come in the structure.", "The values leave out spin–orbit coupling.", "The remaining notes are on the crystal's structure and ground state.", "In our tests on oxides, the gap in r²SCAN with a U missed measured ones by 0.5 eV on average, and was about as often too wide as too narrow.", "r²SCAN+U can choose the wrong magnetic order, or give one to a crystal that really has none."], "caution": "Some of these results are doubtful; see the notes after them.", "structure": {"cell": {"a": 9.771, "b": 5.587, "c": 9.737, "beta": 109.57}, "sites": [["Sr", "4i", 0.1171, 0, 0.3703], ["Sr", "4i", 0.3656, 0, 0.1171], ["Mn", "2a", 0, 0, 0], ["Mn", "2d", 0, 0.5, 0.5], ["Ta", "4i", 0.2579, 0, 0.7452], ["O", "4i", 0.124, 0, 0.8518], ["O", "4i", 0.4175, 0, 0.6521], ["O", "8j", 0.1255, 0.2456, 0.1173], ["O", "8j", 0.1509, 0.2442, 0.6101]], "relaxed_in": "r²SCAN+U (U = 1.7 eV on Mn)", "starting_structure": "a calculated one from the Materials Project"}, "values": {"neel_temperature_K": 47, "mean_field_temperature_K": 87, "curie_weiss_temperature_K": 35, "model_keeps_the_order": true, "magnon_bandwidth_meV": 21, "fastest_magnon_speed_km_per_s": 5.1, "mean_spins_with_what_they_induce_μB": {"Mn1": 4.0, "Mn2": 4.0}, "chief_couplings": [{"pair": "Mn1–Mn1", "distance_Å": 5.59, "neighbours": 2, "spins": "opposed", "J_meV": -1.54}, {"pair": "Mn1–Mn1", "distance_Å": 5.63, "neighbours": 4, "spins": "half opposed", "J_meV": -0.76}, {"pair": "Mn2–Mn2", "distance_Å": 5.59, "neighbours": 2, "spins": "opposed", "J_meV": -0.78}, {"pair": "Mn2–Mn2", "distance_Å": 5.63, "neighbours": 4, "spins": "half opposed", "J_meV": -0.77}, {"pair": "Mn1–Mn2", "distance_Å": 5.62, "neighbours": 2, "spins": "opposed", "J_meV": -0.94}, {"pair": "Mn1–Mn2", "distance_Å": 5.62, "neighbours": 4, "spins": "half opposed", "J_meV": -0.51}, {"pair": "Mn1–Mn2", "distance_Å": 7.93, "neighbours": 4, "spins": "parallel", "J_meV": 4.57}]}, "ground_state": {"method": "r²SCAN+U", "program": "dft", "energy_above_hull_meV_per_atom": 0, "magnetic_order": "antiferromagnetic"}, "notes_on_the_results": {"notes": ["They are fitted to E = −Σ J e·e over pairs of unit vectors, so a positive J favours parallel spins. There are 7 couplings, out to 7.9 Å, which take in those of longer bonds. The fit misses the energies by 0.19 meV per spin, where those energies span 21 meV per spin.", "All of one atom's couplings add up to: Mn1 +23.2, Mn2 +21.7 meV. In such a sum each counts as positive where it favours this order. In the model, parallel spins lie 6.7 meV per spin above this order, with the structure held.", "In the model this order is stable against every small turn, so no spiral, canting or other order lies lower.", "In one direction its order has next to no stiffness, since its layers or chains are hardly coupled or since couplings cancel, and a lone layer or chain of such spins never quite orders. So the Monte Carlo's figure is only an estimate: the temperature at which the order spreads across the finite sample that was simulated, or across one of its layers. Whether and where the real crystal orders would depend on its anisotropy and on quantum fluctuations, which are left out.", "The magnons are from linear spin-wave theory without anisotropy. The long waves' speed in the slowest direction couldn't be settled."]}, "run_times": {"this_property": ["r²SCAN+U single point, 12 runs (40 atoms, 16 k-points, spin-polarised): 12 to 26 s each on 16 vCPUs (AMD EPYC), summing to 4.3 min.", "r²SCAN+U single point, 2 runs (20 atoms, 32 k-points, spin-polarised): 30 to 31 s each on 4 vCPUs (AMD EPYC).", "UppASD, classical Heisenberg Monte Carlo temperature scan with the model's ground state and spin waves (4 spins and 32 couplings per cell, supercells of some thousands of spins): 30 s on 16 vCPUs (AMD EPYC).", "Together these used 81 vCPU-minutes."]}}